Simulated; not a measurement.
{"formula": "K3SbS4", "space_group": "Cmc2_1", "property": "relaxed structure and ground state", "method": {"name": "LDA", "program": "dft", "in_general": "The crystal is relaxed with density functional theory in a plane-wave PAW code, using LDA, the local density approximation, with spin. DFT starts from a learned potential's guess (PET-MAD or PET-OMat) where that lies near the starting structure, and from the starting structure too where the guess goes far. A few collinear magnetic orders are tried wherever a moment survives, and the relaxation keeps the starting symmetry unless such an order lowers it. All this is at 0 K, for perfectly ordered crystals, without zero-point energy, spin–orbit coupling, a Hubbard U or long-range dispersion forces.", "caveats": ["Its PAW files were made for PBE, and in tests two programs' LDA formation energies typically differed by 0.01 eV per atom, and by 0.02 in oxides."]}, "values": {"volume_Å3_per_atom": 26.42, "density_g_per_cm3": 2.89, "formation_energy_eV_per_atom": -0.929, "band_gap_eV": 2.08, "least_direct_gap_eV": 2.08, "magnetic_order": "none"}, "structure": {"cell": {"a": 10.316, "b": 10.969, "c": 7.471}, "sites": [["K", "4a", 0, 0.2059, 0], ["K", "8b", 0.2254, 0.4718, 0.0105], ["Sb", "4a", 0, 0.2551, 0.501], ["S", "4a", 0, 0.0666, 0.3504], ["S", "4a", 0, 0.415, 0.2919], ["S", "8b", 0.1853, 0.2698, 0.6814]], "relaxed_in": "LDA", "starting_structure": "a measured one from the Crystallography Open Database", "before_relaxation": {"space_group": "Cmc2_1", "cell": {"a": 10.712, "b": 11.289, "c": 7.705}, "sites": [["K", "4a", 0, 0.2007, 0], ["K", "8b", 0.2232, 0.4699, 0.0078], ["Sb", "4a", 0, 0.2547, 0.4996], ["S", "4a", 0, 0.071, 0.3553], ["S", "4a", 0, 0.4091, 0.2957], ["S", "8b", 0.1778, 0.2692, 0.6748]]}}, "measured": ["Measured at an unlisted temperature: a = 10.712 Å, b = 11.289 Å and c = 7.705 Å (Bensch and Dürichen, Zeitschrift für Kristallographie - New Crystal Structures 212, 95, 1997; COD 8103946). The relaxed volume is 9.3% smaller. In the measured cell, the relaxed fractional coordinates put every atom within 0.09 Å of its measured place."], "notes_on_the_results": {"notes": ["Relaxed K₃SbS₄: space group Cmc2_1, 16 atoms in the primitive cell, 26.42 Å³ per atom, 2.89 g/cm³", "Neighbours: K1 has 7 S at 3.03 to 3.53 Å. K2 has 7 S (6 at 3.08 to 3.33 and 1 at 3.94 Å), 4 K (1 at 3.73, 2 at 3.79 and 1 at 3.82 Å) and 2 Sb at 3.77 and 3.79 Å [1 more S at 4.19 Å]. Sb has 4 S (2 at 2.34 and 2 at 2.35 Å) [SbS₄ tetrahedron]. S1 has 1 Sb at 2.35 Å and 6 K (4 at 3.03 to 3.19 and 2 at 3.94 Å). S2 has 1 Sb at 2.35 Å and 5 K (2 at 3.10, 1 at 3.16 and 2 at 3.20 Å). S3 has 1 Sb at 2.34 Å and 5 K at 3.08 to 3.53 Å.", "Formation energy: −0.929 eV per atom, from bcc K (space group Im-3m), rhombohedral Sb (space group R-3m) and orthorhombic S₈ (space group Fddd).", "Magnetism: no moments survive from a start with parallel spins.", "Band gap (LDA): 2.08 eV, direct, at Γ."]}, "run_times": {"this_calculation": ["LDA single point, 2 runs (16 atoms): 14 s (3×3×3 k-mesh, spin-polarised) and 14 s (96 k-points) on 4 vCPUs (AMD EPYC).", "LDA relaxation (16 atoms, 3×3×3 k-mesh, 6 steps): 12 s on 4 vCPUs (AMD EPYC).", "LDA single point with band energies, 2 runs (16 atoms, 3×3×3 k-mesh): 8 s (bands at 4 k-points) and 12 s (bands at 33 k-points) on 4 vCPUs (AMD EPYC).", "Together these used 4.0 vCPU-minutes."]}}